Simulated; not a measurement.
{"formula": "Pb2LuAl3O8", "space_group": "Pn-3m", "property": "elastic stiffness", "method": {"name": "r²SCAN, from the stresses under strains of about 1% with the atoms relaxed, at 0 K", "program": "dft", "known_error": "In our tests of r²SCAN on semiconductors and insulators without moments, the bulk modulus was typically 6% from the measured one (167 crystals), and the shear modulus 4%, mostly too high (57)."}, "notes": ["The constants are the independent ones, in Voigt's notation.", "The first three moduli are a polycrystal's, as Hill's means of Reuss's and Voigt's bounds, and they give the sound speeds and the Debye temperature. The hydrostatic bulk modulus is a single crystal's, in the limit of zero pressure. The minimum conductivity is Cahill's estimate of what vibrations alone would carry in the same solid fully disordered, at high temperature, and isn't the crystal's.", "An elastically stable crystal can still have unstable vibrations.", "The values leave out spin–orbit coupling.", "The remaining notes are on the crystal's structure and ground state.", "The gap in r²SCAN is typically 20 to 30% too narrow, by our tests.", "With spin–orbit coupling a gap in r²SCAN is usually too narrow, so it needn't be nearer the real one than the gap without."], "caution": "The crystal's structure or ground state is in some doubt; see the notes after the results.", "structure": {"origin_choice": 2, "cell": {"a": 9.404}, "sites": [["Pb", "8e", 0.3845, 0.3845, 0.3845], ["Lu", "4b", 0, 0, 0], ["Al", "12f", 0.5, 0.25, 0.75], ["O", "8e", 0.1363, 0.1363, 0.1363], ["O", "24k", 0.0901, 0.0901, 0.7654]], "relaxed_in": "r²SCAN", "starting_structure": "a measured one from the Crystallography Open Database"}, "values": {"bulk_modulus_GPa": 110, "shear_modulus_GPa": 52.7, "young_modulus_GPa": 136, "poisson_ratio": 0.29, "elastically_stable": true, "elastic_constants_GPa": {"C11": 156, "C12": 86.7, "C44": 69.7}, "density_g_per_cm3": 6.38, "hydrostatic_bulk_modulus_GPa": 110, "bulk_modulus_bounds_GPa": [110, 110], "shear_modulus_bounds_GPa": [49.7, 55.7], "universal_anisotropy_index": 0.61, "bulk_over_shear_modulus": 2.08, "young_moduli_along_x_y_z_GPa": [94.1, 94.1, 94.1], "linear_compressibilities_along_x_y_z_per_TPa": [3.04, 3.04, 3.04], "longitudinal_sound_speed_km_per_s": 5.31, "transverse_sound_speed_km_per_s": 2.87, "mean_sound_speed_km_per_s": 3.21, "debye_temperature_K": 389, "minimum_lattice_thermal_conductivity_W_per_m_K": 1.0}, "ground_state": {"method": "r²SCAN", "program": "dft", "energy_above_hull_meV_per_atom": 54, "magnetic_order": "none"}, "notes_on_the_results": {"notes": ["The remaining notes are on the crystal's structure and ground state.", "The ground state's band edges weren't searched for again with spin–orbit coupling, so its gap with that may be too wide."]}, "run_times": {"this_property": ["r²SCAN relaxation in a fixed cell for the elastic constants, 3 runs (56 atoms, 3×3×3 k-mesh): from 9 s (2 steps) to 41 s (7 steps) on 16 vCPUs (AMD EPYC), summing to 83 s."]}}